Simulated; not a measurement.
{"formula": "LaInS3", "space_group": "Pnma", "property": "point defect", "of": {"defect": "interstitial S"}, "method": {"name": "HSE06 supercell at one k-point, with the atoms held where r²SCAN left them after a search in PBEsol, and corrected for its size", "program": "VASP 6.6.1, with our DFT code for the band gap and the permittivities, and pydefect 0.10.1 for the correction"}, "notes": ["Charges from +2 to −2 were calculated, in a supercell of 80 atoms whose images lie 11.4 Å apart. There, at one mean-value k-point, away from Γ, VASP relaxed 16 defect structures with PBEsol, and then, with r²SCAN, the best at each charge that the defect held. A relaxation stops, often at its first step in the second functional, once it is predicted to gain under 4 meV more in the first or 8 meV in the second, and that gain is counted. One that runs out of steps may have up to 50 meV left. The size correction (after Kumagai and Oba) uses a static permittivity of 24 to 25 by axis.", "Only its likeliest places were calculated, so a lower one may have been missed. Only the nearest neighbours are listed, so longer bonds may be left out.", "The remaining notes are on the crystal's structure and ground state.", "The gap in r²SCAN is typically 20 to 30% too narrow, by our tests."], "caution": "Some of these results are doubtful; see the notes after them.", "structure": {"cell": {"a": 8.061, "b": 4.034, "c": 13.656}, "sites": [["La", "4c", 0.0942, 0.25, 0.1692], ["In", "4c", 0.3387, 0.25, 0.9414], ["S", "4c", 0.1824, 0.25, 0.783], ["S", "4c", 0.3491, 0.25, 0.5118], ["S", "4c", 0.4756, 0.25, 0.1151]], "relaxed_in": "r²SCAN", "starting_structure": "a calculated one from the Open Quantum Materials Database"}, "values": {"host_band_gap_eV": 1.79, "stable_charges": [2, 0], "transition_levels": [{"charges": "+2/0", "above_valence_band_eV": 0.59, "below_conduction_band_eV": 1.2}]}, "ground_state": {"method": "r²SCAN", "program": "our DFT code", "energy_above_hull_meV_per_atom": 20, "magnetic_order": "none"}, "notes_on_the_results": {"notes": ["VASP then ran HSE06 on three of the defect's structures and on the perfect cell, with the atoms held. Those are the states that were stable in r²SCAN or might become so, and the hybrid hasn't tested any other charge. The valence-band top is the perfect cell's highest level, moved by r²SCAN's step from its k-point to the true top, and the gap of 1.8 eV is HSE06's by our DFT code.", "As the Fermi level rises through the gap, the defect's charge goes from +2 to 0. (+2/0) lies 0.59 eV above the valence-band top and 1.20 eV below the conduction-band bottom. It takes more than one electron at once (negative U), and there the charge +1 lies 0.31 eV higher. No negative state was found to be stable in the gap.", "Counting from the valence-band top, the study from r²SCAN's energies, in the same gap, has (+2/0) at 0.58 eV.", "At a charge of 0, it has 1 S at 2.01 Å, and one S atom has moved 0.8 Å away from it. At a charge of +2, it has 2 S at 1.99 to 2.08 Å, and one S atom has moved 0.8 Å away from it.", "Much of the conduction-band bottom lies on La, whose 4f levels r²SCAN misplaces, so the defect's levels are less sure than usual."], "on_the_method": {"known_error": "This sort of defect wasn't checked systematically, but donors' levels deeper than 0.1 eV were 0.3 eV from measured ones on average, and anion vacancies' 0.5 eV."}}, "run_times": {"this_property": ["Our DFT code, r²SCAN single point (20 atoms, 24 k-points): 8 s on 4 vCPUs (AMD EPYC 9R45).", "Our DFT code, HSE06 single point with band energies (20 atoms, 32 k-points, bands at 2 k-points): 3.7 min on 32 vCPUs (Intel Xeon).", "Our DFT code, r²SCAN single point with band energies (20 atoms, 48 k-points, bands at 4 k-points): 32 s on 4 vCPUs (Intel Xeon Platinum 8488C).", "Our DFT code, r²SCAN DFPT Γ-point phonons, permittivity and Born charges with their ground state (20 atoms, 36 k-points, further k-points of its own for the field's response): 98 s on 16 vCPUs (AMD EPYC).", "pydefect, finite-size charge corrections, 16 runs: 2 to 3 s each on 4 vCPUs, summing to 38 s.", "Its runs, timed or not, include those on the perfect crystal, and the semilocal search for the defect's structures."]}}